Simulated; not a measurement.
{"formula": "CaPt3O6", "space_group": "Cmmm", "property": "point defect", "of": {"defect": "Pt vacancy", "site": ["Pt", "2b", 0.5, 0, 0]}, "method": {"name": "r²SCAN supercell at one k-point, searched from several starting structures in PBEsol, corrected for its size, and set against HSE06's band edges", "program": "VASP 6.6.1, with our DFT code for the band edges and the permittivity, and pydefect 0.10.1 for the correction"}, "notes": ["Two or more of the vacancy's holes can bond the anions around it in many ways, and the search began from few of those. In our tests on cations' vacancies a wider one lowered some states by over 1 eV, and changed the stable charges of 25 of 38, mostly by adding a positive one low in the gap. So at the charges that hold that many holes the energy may be too high, and a stable charge or a level may be missing or wrong. Whether a charge more positive than −1 is stable isn't known, since that turns on an energy that this method can't give.", "O₂ is taken as no richer than at 1000 K and 1 bar, and all else is at 0 K."], "caution": "Some of these results are doubtful; see the notes after them.", "structure": {"cell": {"a": 7.228, "b": 10.181, "c": 3.228}, "sites": [["Ca", "2a", 0, 0, 0], ["Pt", "2b", 0.5, 0, 0], ["Pt", "4f", 0.25, 0.25, 0.5], ["O", "4j", 0, 0.1625, 0.5], ["O", "8p", 0.2059, 0.3699, 0]], "relaxed_in": "r²SCAN", "starting_structure": "a calculated one, made by putting other elements into a structure from the Materials Project or the Crystallography Open Database and relaxing it with the learned potential PET-OMat"}, "values": {"host_band_gap_eV": 1.11, "stable_charges": [-1, -2], "further_charges_may_be_stable": true, "transition_levels": [{"charges": "-1/-2", "above_valence_band_eV": null, "below_conduction_band_eV": null}], "formation_energy_with_fermi_level_at_valence_band_top_eV": {"-1": null, "-2": 2.96}, "formation_energy_with_fermi_level_in_mid_gap_eV": 1.85, "growth_for_these_energies": {"favours_the_defect": "most", "chemical_potentials_from_elements_at_0_K_eV": {"Pt": -0.07}, "in_equilibrium_with": ["O₂ gas at 1000 K and 1 bar", "solid CaPtO₃ from the Materials Project"]}, "opposite_growth": {"chemical_potentials_from_elements_at_0_K_eV": {"Pt": 0.0}, "in_equilibrium_with": ["elemental Pt"], "adds_to_formation_energy_eV": 0.07}}, "ground_state": {"method": "r²SCAN", "program": "our DFT code", "energy_above_hull_meV_per_atom": 0, "magnetic_order": "none"}, "notes_on_the_results": {"notes": ["Charges from +2 to −2 were calculated, in a supercell of 80 atoms whose images lie 9.7 Å apart. There, at one mean-value k-point, away from Γ, VASP relaxed twelve defect structures with PBEsol, and then, with r²SCAN, the best at each charge that the defect held. A relaxation stops, often at its first step in the second functional, once it is predicted to gain under 4 meV more in the first or 8 meV in the second, and that gain is counted. One that runs out of steps may have up to 50 meV left. The size correction (after Kumagai and Oba) uses a static permittivity of 11.8 to 18.0 by axis, from our DFT code's perturbation theory with r²SCAN. That functional gives this crystal a direct gap of only 0.31 eV, so the permittivity is a rough one, from a coarse k-mesh that avoids the points of high symmetry. Of two sites it is on the one that is lowest at a charge of 0, by 1.78 eV in PBEsol. Its other charges were started only there, and on another site its levels may differ.", "Aligned by the mean electrostatic potential, HSE06's valence-band top lies 0.46 eV below r²SCAN's, and its conduction-band bottom 0.39 eV above r²SCAN's, whose gap is 0.26 eV with the supercell's settings. These values leave out spin–orbit coupling, which narrows the ground state's gap by 0.04 eV. Unless it is said below, a deep level stays put while those edges move, so its depth changes by that edge's shift.", "The level (−1/−2) isn't settled: at a charge of −1, no state was found that holds its hole, but with a calculated band mass of 0.99 free-electron masses that would be bound too tightly for a hydrogen-like model. It isn't known whether the defect can turn positive.", "At a charge of −2, its 4 nearest O (at first 1.99 Å away) move by under 0.05 Å on average.", "These further numbers aren't settled. By r²SCAN's own states, at −1 and −2, (−1/−2) lies 0.33 eV inside the valence band. A carrier in a wide orbital is counted from its band edge there, and moves with it from r²SCAN to HSE06. The energy of so spread a hole depends on the cell. At its one k-point, the perfect crystal's highest filled level lies 0.61 eV below the valence-band top.", "These numbers aren't settled, and are only for information. With the Fermi level at the valence-band top, the formation energy came out at 2.64 eV or less at a charge of 0 and 2.71 eV or less at −1. A bound isn't a run's energy, but that of the next charge with a weakly bound carrier added.", "The remaining notes are on the crystal's structure and ground state.", "In r²SCAN, a gap as narrow as this crystal's is often half the real one, or less."], "on_the_method": {"known_error": "This sort of defect wasn't checked systematically, but donors' levels deeper than 0.1 eV were 0.4 eV from measured ones on average, and anion vacancies' 0.6 eV; formation energies were 0.5 eV off for Schottky and Frenkel pairs, nearly all in halides, and a like calculation of neutral oxygen vacancies was 0.8 eV off."}}, "run_times": {"this_property": ["Our DFT code, r²SCAN single point (10 atoms, 105 k-points): 3 s on 4 vCPUs (Intel Xeon 6975P-C).", "Our DFT code, HSE06 single point with band energies (10 atoms, 150 k-points, bands at 4 k-points): 66 s on 16 vCPUs (AMD EPYC).", "Our DFT code, r²SCAN single point with band energies (10 atoms, 150 k-points, bands at 4 k-points): 8 s on 4 vCPUs (AMD EPYC).", "Our DFT code, r²SCAN DFPT permittivity and Born charges with their ground state (10 atoms, 105 k-points): 1.8 min on 16 vCPUs (AMD EPYC).", "Our DFT code, r²SCAN DFPT Γ-point phonons with their ground state (10 atoms, 105 k-points): 8.4 min on 16 vCPUs (AMD EPYC).", "pydefect, finite-size charge corrections, 10 runs: 2 to 3 s each on 4 vCPUs, summing to 23 s.", "Its runs, timed or not, include those on the perfect crystal, and any on an element, but not those behind its hull of competing phases."]}}